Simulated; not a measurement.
{"formula": "Ag3Au5", "space_group": "P-1", "property": "plasma frequency and Fermi velocity", "method": {"name": "r²SCAN", "program": "The DFT code and BoltzTraP2 26.3.1", "known_error": "In our tests on 28 metals, its plasma frequencies missed the measured ones by 13% in the median and were mostly too high, most of all in the magnets Fe and FeSn, at 1.7 and 2.6 times the measured."}, "notes": ["The sums over the Fermi surface are at 300 K, without spin–orbit coupling. The plasma frequency is Drude's, unscreened. All electrons are taken to have one mean free path λ, which isn't calculated. Correlations that make electrons heavier are left out."], "caution": "Some of these results are doubtful; see the notes after them.", "structure": {"cell": {"a": 5.623, "b": 6.944, "c": 7.666, "alpha": 76.11, "beta": 84.54, "gamma": 74.22}, "sites": [["Ag", "2i", 0.1354, 0.1158, 0.0726], ["Ag", "2i", 0.26, 0.9882, 0.448], ["Ag", "2i", 0.3625, 0.3867, 0.4269], ["Au", "2i", 0.0116, 0.2384, 0.696], ["Au", "2i", 0.1162, 0.6347, 0.6785], ["Au", "2i", 0.2405, 0.5105, 0.0526], ["Au", "2i", 0.3845, 0.867, 0.8201], ["Au", "2i", 0.4929, 0.2574, 0.8016]], "relaxed_in": "r²SCAN", "starting_structure": "a calculated one from the Alexandria database"}, "values": {"plasma_frequency_eV": 6.82, "rms_fermi_velocity_1e5_m_per_s": 11.0, "resistivity_times_mean_free_path_1e-16_ohm_m2": 12.2, "lowest_plasma_frequency_eV": 6.37, "highest_plasma_frequency_eV": 7.25, "resistivity_times_mean_free_path_along_best_axis_1e-16_ohm_m2": 11.0, "resistivity_times_mean_free_path_along_worst_axis_1e-16_ohm_m2": 13.6}, "ground_state": {"method": "r²SCAN", "program": "dft", "energy_above_hull_meV_per_atom": 13, "magnetic_order": "none"}, "notes_on_the_results": {"notes": ["The plasma frequency is 7.25 eV at 21° from [1−11], 6.82 at 6° from b and 6.37 at 6° from [10−1], with a root mean square of 6.82. On their own k-mesh, these sums have 0.26 states per eV and atom at the Fermi level.", "The resistivity times λ is 11.0 × 10⁻¹⁶ Ω m² at 17° from [1−11], 12.3 at 9° from b and 13.6 at 11° from [10−1], with a harmonic mean of 12.2.", "These figures aren't quite converged: between the two densest k-meshes that were used, the lowest, the middle and the highest plasma frequency differ by 0.34, 0.33 and 0.23 eV, and their root mean square by 4%.", "A check of the slopes at some points suggests that the interpolation makes the plasma frequency about 5% too low.", "The remaining notes are on the crystal's structure and ground state.", "Another structure of this formula, one from Alexandria in space group Cmmm, lies 12 meV per atom below the crystal."]}, "run_times": {"this_property": ["r²SCAN single point with band energies, 33 runs (16 atoms, 168 k-points): from 34 s (bands at 361 k-points) to 4.2 min (bands at 320 k-points) on 16 vCPUs (Intel Xeon), summing to 46 min.", "BoltzTraP2, band interpolation and Boltzmann transport, 4 runs (16 atoms): from 8 s (7 bands, 136 irreducible k-points) to 51 s (8 bands, 3,061 irreducible k-points) on 4 vCPUs (AMD EPYC), summing to 85 s.", "BoltzTraP2, band interpolation and Boltzmann transport (16 atoms, 8 bands, 9,076 irreducible k-points): 2.8 min on 32 vCPUs (AMD EPYC).", "Together these used 14 vCPU-hours."]}}